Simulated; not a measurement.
{"material": "amorphous Si₀.₆Sc₀.₄O₁.₈ on GaN", "family": "amorphous insulators on GaN and silicon carbide", "design": {"channel": "GaN", "host": "Si", "guest": "Sc", "share": 0.4, "nitrogen": 0}, "what": "one periodic stack of amorphous Si₀.₆Sc₀.₄O₁.₈ and GaN(0001), with two interfaces", "formula": "Ga120Sc16H18N120O81Si24", "method": "Quenched from the melt with the learned potential PET-MAD, and partly relaxed in r²SCAN with the channel's inner planes held. The barriers use this stack's line-up, HSE06 edges for the channel, and dielectric-dependent PBE0 edges for the vibrating glass. The channel is two mirrored halves, whose backs are capped with hydrogen and face each other across a gap.", "check_against_measurements": {"summary": "Barriers for holes were compared with 18 photoemission values from three groups, mostly of simple oxides on GaN. A change of insulator within one group's values was 0.63 eV off, against 1.03 eV for predicting no change, but among the metal oxides alone it was hardly better than predicting no change. Barriers for electrons failed the same check (1.6 eV off, no better than no change), and oxynitrides, the interface's own dipole and the other properties are unchecked.", "properties": {"barrier for holes": {"bar": "missed, with an error in a change of 0.63 eV, where 0.5 was allowed and predicting no change gives 1.03", "least_change_taken_as_resolved": "0.65 eV"}}, "failed": {"barrier for electrons": "an error in a change of 1.63 eV, against a bar of 0.50 and 1.60 for predicting no change"}}, "known_limit": "Against 12 measured cases on GaN and SiC, ten of this method's conduction edges were within about 0.8 eV, as often high as low. MgO's was about 3 eV too low, and that of an oxide of Al and Ti 1.5 eV too high. So a change in the barrier for electrons between insulators was no better than predicting none.", "caveats": ["By our own rule, a cell is partly crystallised if its cations' strongest Bragg peak is over half a perfect crystal's. Glassy ones have 0.15 to 0.4 of it, and some lie between.", "The hybrid's gaps of these glasses can miss those of real films by about 2 eV either way. Silica's is 9.9 eV against a measured 8.9 (Afanas'ev and Stesmans, 2000), and MgO's barriers on GaN are 2.3 eV for holes and 0.1 for electrons, against a measured 1.2 and 2.8 (Supardan and colleagues, 2019)."], "against_photoemission": "This very pair wasn't compared. In the check's SiO₂ on GaN, the barrier for holes is within 0.1 eV of the median of 2 series of measurements (whose values span 1.2 eV). This design may miss by another amount.", "quench_ps": 13.8, "partly_crystallised": false, "strongest_bragg_peak_of_the_cations": 0.247, "barriers_ev": {"electrons": 3.301, "holes": 1.397}, "r2scan_gap_at_one_k_point_ev": 1.862, "largest_force_left_ev_angstrom": 0.075, "structure_from_learned_potential": {"lattice_angstrom": [[9.567, 5.524, 0.0], [-9.567, 5.524, 0.0], [0.0, 0.0, 45.993]], "sites_fractional": [["Ga", 0.9979, 0.5033, 0.6108], ["Ga", 0.1693, 0.8445, 0.61], ["Ga", 0.9937, 0.9997, 0.6074], ["Ga", 0.1666, 0.3383, 0.6079], ["Ga", 0.3359, 0.6719, 0.6087], ["Ga", 0.3295, 0.1728, 0.608], ["Ga", 0.4978, 0.5044, 0.6096], ["Ga", 0.6643, 0.8386, 0.6116], ["Ga", 0.4975, 0.0048, 0.6076], ["Ga", 0.6597, 0.3304, 0.6118], ["Ga", 0.8292, 0.6699, 0.6111], ["Ga", 0.8383, 0.1711, 0.6092], ["N", 0.1644, 0.6712, 0.5984], ["N", 0.3335, 0.0078, 0.5942], ["N", 0.16, 0.1702, 0.5946], ["N", 0.3328, 0.5028, 0.5949], ["N", 0.4985, 0.8385, 0.5952], ["N", 0.4999, 0.3384, 0.5963], ["N", 0.6638, 0.6707, 0.5965], ["N", 0.83, 0.0022, 0.5953], ["N", 0.6701, 0.1717, 0.5966], ["N", 0.8295, 0.4992, 0.5986], ["N", 0.9967, 0.8315, 0.5955], ["N", 0.0026, 0.3435, 0.5953], ["Ga", 0.1663, 0.6673, 0.5541], ["Ga", 0.3332, 0.0007, 0.5527], ["Ga", 0.1656, 0.167, 0.5527], ["Ga", 0.3337, 0.5002, 0.5529], ["Ga", 0.5007, 0.8341, 0.5533], ["Ga", 0.5004, 0.3342, 0.5536], ["Ga", 0.6665, 0.6677, 0.554], ["Ga", 0.8323, 0.9998, 0.5533], ["Ga", 0.6675, 0.1678, 0.5537], ["Ga", 0.8326, 0.4998, 0.5545], ["Ga", 0.9995, 0.8325, 0.5534], ["Ga", 0.0004, 0.3348, 0.5531], ["N", 0.0, 0.5, 0.5397], ["N", 0.1667, 0.8333, 0.5397], ["N", 0.0, 0.0, 0.5397], ["N", 0.1667, 0.3333, 0.5397], ["N", 0.3333, 0.6667, 0.5397], ["N", 0.3333, 0.1667, 0.5397], ["N", 0.5, 0.5, 0.5397], ["N", 0.6667, 0.8333, 0.5397], ["N", 0.5, 0.0, 0.5397], ["N", 0.6667, 0.3333, 0.5397], ["N", 0.8333, 0.6667, 0.5397], ["N", 0.8333, 0.1667, 0.5397], ["Ga", 0.0, 0.5, 0.4971], ["Ga", 0.1667, 0.8333, 0.4971], ["Ga", 0.0, 0.0, 0.4971], ["Ga", 0.1667, 0.3333, 0.4971], ["Ga", 0.3333, 0.6667, 0.4971], ["Ga", 0.3333, 0.1667, 0.4971], ["Ga", 0.5, 0.5, 0.4971], ["Ga", 0.6667, 0.8333, 0.4971], ["Ga", 0.5, 0.0, 0.4971], ["Ga", 0.6667, 0.3333, 0.4971], ["Ga", 0.8333, 0.6667, 0.4971], ["Ga", 0.8333, 0.1667, 0.4971], ["N", 0.1667, 0.6667, 0.4832], ["N", 0.3333, 1.0, 0.4832], ["N", 0.1667, 0.1667, 0.4832], ["N", 0.3333, 0.5, 0.4832], ["N", 0.5, 0.8333, 0.4832], ["N", 0.5, 0.3333, 0.4832], ["N", 0.6667, 0.6667, 0.4832], ["N", 0.8333, 1.0, 0.4832], ["N", 0.6667, 0.1667, 0.4832], ["N", 0.8333, 0.5, 0.4832], ["N", 0.0, 0.8333, 0.4832], ["N", 1.0, 0.3333, 0.4832], ["Ga", 0.1667, 0.6667, 0.4406], ["Ga", 0.3333, 1.0, 0.4406], ["Ga", 0.1667, 0.1667, 0.4406], ["Ga", 0.3333, 0.5, 0.4406], ["Ga", 0.5, 0.8333, 0.4406], ["Ga", 0.5, 0.3333, 0.4406], ["Ga", 0.6667, 0.6667, 0.4406], ["Ga", 0.8333, 1.0, 0.4406], ["Ga", 0.6667, 0.1667, 0.4406], ["Ga", 0.8333, 0.5, 0.4406], ["Ga", 0.0, 0.8333, 0.4406], ["Ga", 1.0, 0.3333, 0.4406], ["N", 0.0, 0.5, 0.4267], ["N", 0.1667, 0.8333, 0.4267], ["N", 0.0, 0.0, 0.4267], ["N", 0.1667, 0.3333, 0.4267], ["N", 0.3333, 0.6667, 0.4267], ["N", 0.3333, 0.1667, 0.4267], ["N", 0.5, 0.5, 0.4267], ["N", 0.6667, 0.8333, 0.4267], ["N", 0.5, 0.0, 0.4267], ["N", 0.6667, 0.3333, 0.4267], ["N", 0.8333, 0.6667, 0.4267], ["N", 0.8333, 0.1667, 0.4267], ["Ga", 0.0, 0.5, 0.3842], ["Ga", 0.1667, 0.8333, 0.3842], ["Ga", 0.0, 0.0, 0.3842], ["Ga", 0.1667, 0.3333, 0.3842], ["Ga", 0.3333, 0.6667, 0.3842], ["Ga", 0.3333, 0.1667, 0.3842], ["Ga", 0.5, 0.5, 0.3842], ["Ga", 0.6667, 0.8333, 0.3842], ["Ga", 0.5, 0.0, 0.3842], ["Ga", 0.6667, 0.3333, 0.3842], ["Ga", 0.8333, 0.6667, 0.3842], ["Ga", 0.8333, 0.1667, 0.3842], ["N", 0.1667, 0.6667, 0.3702], ["N", 0.3333, 1.0, 0.3702], ["N", 0.1667, 0.1667, 0.3702], ["N", 0.3333, 0.5, 0.3702], ["N", 0.5, 0.8333, 0.3702], ["N", 0.5, 0.3333, 0.3702], ["N", 0.6667, 0.6667, 0.3702], ["N", 0.8333, 1.0, 0.3702], ["N", 0.6667, 0.1667, 0.3702], ["N", 0.8333, 0.5, 0.3702], ["N", 0.0, 0.8333, 0.3702], ["N", 1.0, 0.3333, 0.3702], ["H", 0.3333, 1.0, 0.3481], ["H", 0.1667, 0.1667, 0.3481], ["H", 0.3333, 0.5, 0.3481], ["H", 0.5, 0.8333, 0.3481], ["H", 0.6667, 0.6667, 0.3481], ["H", 0.6667, 0.1667, 0.3481], ["H", 0.8333, 0.5, 0.3481], ["H", 0.0, 0.8333, 0.3481], ["H", 1.0, 0.3333, 0.3481], ["Ga", 0.9938, 0.492, 0.0008], ["Ga", 0.1666, 0.8268, 0.0002], ["Ga", 0.9953, 0.9946, 0.0012], ["Ga", 0.1688, 0.3187, 0.9971], ["Ga", 0.3355, 0.661, 0.9977], ["Ga", 0.3351, 0.1597, 0.0047], ["Ga", 0.5005, 0.4923, 0.9969], ["Ga", 0.6682, 0.8316, 0.9992], ["Ga", 0.5013, 0.9935, 0.9993], ["Ga", 0.6602, 0.3241, 0.0032], ["Ga", 0.8338, 0.6622, 0.0013], ["Ga", 0.8336, 0.1639, 0.9986], ["N", 0.1663, 0.6583, 0.0124], ["N", 0.3358, 0.9902, 0.0148], ["N", 0.1634, 0.1568, 0.0151], ["N", 0.332, 0.4916, 0.011], ["N", 0.4997, 0.8273, 0.0137], ["N", 0.4962, 0.3316, 0.016], ["N", 0.6643, 0.6631, 0.0125], ["N", 0.8306, 0.998, 0.014], ["N", 0.6666, 0.1572, 0.0141], ["N", 0.8301, 0.4948, 0.0158], ["N", 0.0013, 0.8301, 0.0144], ["N", 0.0045, 0.3272, 0.0122], ["Ga", 0.1672, 0.6654, 0.0558], ["Ga", 0.334, 0.998, 0.057], ["Ga", 0.1656, 0.166, 0.057], ["Ga", 0.3333, 0.4984, 0.0548], ["Ga", 0.5, 0.8326, 0.056], ["Ga", 0.4999, 0.3346, 0.0574], ["Ga", 0.6656, 0.6659, 0.0557], ["Ga", 0.8325, 0.9999, 0.0564], ["Ga", 0.6667, 0.1646, 0.0565], ["Ga", 0.8333, 0.4998, 0.0573], ["Ga", 0.0005, 0.8333, 0.0566], ["Ga", 0.0011, 0.332, 0.0555], ["N", 0.0, 0.5, 0.0704], ["N", 0.1667, 0.8333, 0.0704], ["N", 0.0, 0.0, 0.0704], ["N", 0.1667, 0.3333, 0.0704], ["N", 0.3333, 0.6667, 0.0704], ["N", 0.3333, 0.1667, 0.0704], ["N", 0.5, 0.5, 0.0704], ["N", 0.6667, 0.8333, 0.0704], ["N", 0.5, 0.0, 0.0704], ["N", 0.6667, 0.3333, 0.0704], ["N", 0.8333, 0.6667, 0.0704], ["N", 0.8333, 0.1667, 0.0704], ["Ga", 0.0, 0.5, 0.1129], ["Ga", 0.1667, 0.8333, 0.1129], ["Ga", 0.0, 0.0, 0.1129], ["Ga", 0.1667, 0.3333, 0.1129], ["Ga", 0.3333, 0.6667, 0.1129], ["Ga", 0.3333, 0.1667, 0.1129], ["Ga", 0.5, 0.5, 0.1129], ["Ga", 0.6667, 0.8333, 0.1129], ["Ga", 0.5, 0.0, 0.1129], ["Ga", 0.6667, 0.3333, 0.1129], ["Ga", 0.8333, 0.6667, 0.1129], ["Ga", 0.8333, 0.1667, 0.1129], ["N", 0.1667, 0.6667, 0.1269], ["N", 0.3333, 1.0, 0.1269], ["N", 0.1667, 0.1667, 0.1269], ["N", 0.3333, 0.5, 0.1269], ["N", 0.5, 0.8333, 0.1269], ["N", 0.5, 0.3333, 0.1269], ["N", 0.6667, 0.6667, 0.1269], ["N", 0.8333, 1.0, 0.1269], ["N", 0.6667, 0.1667, 0.1269], ["N", 0.8333, 0.5, 0.1269], ["N", 0.0, 0.8333, 0.1269], ["N", 1.0, 0.3333, 0.1269], ["Ga", 0.1667, 0.6667, 0.1694], ["Ga", 0.3333, 1.0, 0.1694], ["Ga", 0.1667, 0.1667, 0.1694], ["Ga", 0.3333, 0.5, 0.1694], ["Ga", 0.5, 0.8333, 0.1694], ["Ga", 0.5, 0.3333, 0.1694], ["Ga", 0.6667, 0.6667, 0.1694], ["Ga", 0.8333, 1.0, 0.1694], ["Ga", 0.6667, 0.1667, 0.1694], ["Ga", 0.8333, 0.5, 0.1694], ["Ga", 0.0, 0.8333, 0.1694], ["Ga", 1.0, 0.3333, 0.1694], ["N", 0.0, 0.5, 0.1833], ["N", 0.1667, 0.8333, 0.1833], ["N", 0.0, 0.0, 0.1833], ["N", 0.1667, 0.3333, 0.1833], ["N", 0.3333, 0.6667, 0.1833], ["N", 0.3333, 0.1667, 0.1833], ["N", 0.5, 0.5, 0.1833], ["N", 0.6667, 0.8333, 0.1833], ["N", 0.5, 0.0, 0.1833], ["N", 0.6667, 0.3333, 0.1833], ["N", 0.8333, 0.6667, 0.1833], ["N", 0.8333, 0.1667, 0.1833], ["Ga", 0.0, 0.5, 0.2259], ["Ga", 0.1667, 0.8333, 0.2259], ["Ga", 0.0, 0.0, 0.2259], ["Ga", 0.1667, 0.3333, 0.2259], ["Ga", 0.3333, 0.6667, 0.2259], ["Ga", 0.3333, 0.1667, 0.2259], ["Ga", 0.5, 0.5, 0.2259], ["Ga", 0.6667, 0.8333, 0.2259], ["Ga", 0.5, 0.0, 0.2259], ["Ga", 0.6667, 0.3333, 0.2259], ["Ga", 0.8333, 0.6667, 0.2259], ["Ga", 0.8333, 0.1667, 0.2259], ["N", 0.1667, 0.6667, 0.2398], ["N", 0.3333, 1.0, 0.2398], ["N", 0.1667, 0.1667, 0.2398], ["N", 0.3333, 0.5, 0.2398], ["N", 0.5, 0.8333, 0.2398], ["N", 0.5, 0.3333, 0.2398], ["N", 0.6667, 0.6667, 0.2398], ["N", 0.8333, 1.0, 0.2398], ["N", 0.6667, 0.1667, 0.2398], ["N", 0.8333, 0.5, 0.2398], ["N", 0.0, 0.8333, 0.2398], ["N", 1.0, 0.3333, 0.2398], ["H", 0.3333, 1.0, 0.262], ["H", 0.1667, 0.1667, 0.262], ["H", 0.3333, 0.5, 0.262], ["H", 0.5, 0.8333, 0.262], ["H", 0.6667, 0.6667, 0.262], ["H", 0.6667, 0.1667, 0.262], ["H", 0.8333, 0.5, 0.262], ["H", 0.0, 0.8333, 0.262], ["H", 1.0, 0.3333, 0.262], ["Sc", 0.2864, 0.6465, 0.7241], ["Si", 0.3035, 0.5045, 0.7878], ["O", 0.8845, 0.8099, 0.8441], ["O", 0.5797, 0.2694, 0.8594], ["O", 0.3626, 0.6638, 0.6476], ["O", 0.6279, 0.4595, 0.9088], ["O", 0.404, 0.4999, 0.9076], ["O", 0.6625, 0.6953, 0.8109], ["O", 0.1783, 0.2623, 0.9588], ["O", 0.2425, 0.7704, 0.7469], ["O", 0.527, 0.4855, 0.9571], ["Si", 0.8957, 0.3288, 0.9406], ["O", 0.8313, 0.3206, 0.7443], ["Si", 0.4884, 0.0062, 0.7879], ["O", 0.0161, 0.2855, 0.6981], ["O", 0.8474, 0.663, 0.9616], ["Si", 0.3563, 0.7553, 0.829], ["O", 0.6149, 0.3037, 0.6523], ["O", 0.667, 0.8638, 0.65], ["O", 0.3663, 0.2662, 0.9197], ["O", 0.6895, 0.5321, 0.769], ["O", 0.1626, 0.8268, 0.9598], ["Sc", 0.0896, 0.9373, 0.8225], ["O", 0.8969, 0.9263, 0.7184], ["O", 0.1511, 0.3633, 0.8758], ["Si", 0.4711, 0.1695, 0.836], ["O", 0.9171, 0.1284, 0.8976], ["Sc", 0.8443, 0.002, 0.9299], ["Si", 0.2099, 0.8694, 0.7677], ["O", 0.781, 0.3348, 0.9194], ["Si", 0.9742, 0.557, 0.69], ["Si", 0.1688, 0.0297, 0.6586], ["Si", 0.7456, 0.821, 0.8341], ["O", 0.3927, 0.2363, 0.817], ["O", 0.2912, 0.1958, 0.7341], ["Si", 0.9236, 0.7651, 0.8762], ["O", 0.0296, 0.7228, 0.6876], ["O", 0.3105, 0.6026, 0.8148], ["Sc", 0.9797, 0.1239, 0.8012], ["Si", 0.3166, 0.4655, 0.8776], ["O", 0.1271, 0.9032, 0.7424], ["O", 0.5384, 0.8313, 0.9098], ["O", 0.3292, 0.0246, 0.8482], ["O", 0.5507, 0.123, 0.813], ["O", 0.3707, 0.629, 0.8703], ["O", 0.6877, 0.7629, 0.756], ["Sc", 0.9955, 0.8361, 0.9417], ["O", 0.2107, 0.4994, 0.7599], ["O", 0.4036, 0.847, 0.7998], ["O", 0.5398, 0.3922, 0.7107], ["O", 0.3129, 0.8939, 0.8996], ["Si", 0.6277, 0.6307, 0.7782], ["O", 0.1593, 0.0281, 0.9259], ["Sc", 0.9127, 0.8262, 0.6807], ["O", 0.6471, 0.1197, 0.6894], ["Si", 0.7301, 0.8232, 0.7237], ["Si", 0.2801, 0.2787, 0.8279], ["O", 0.4146, 0.1253, 0.6918], ["O", 0.8905, 0.8308, 0.9049], ["O", 0.3574, 0.8126, 0.6963], ["Si", 0.4367, 0.2295, 0.7209], ["O", 0.1304, 0.9979, 0.6924], ["O", 0.5575, 0.2141, 0.7392], ["O", 0.0081, 0.9852, 0.6472], ["Si", 0.5071, 0.8248, 0.9453], ["O", 0.3274, 0.1315, 0.9657], ["O", 0.3418, 0.5347, 0.6973], ["O", 0.1953, 0.9033, 0.648], ["O", 0.8063, 0.6581, 0.6506], ["O", 0.0936, 0.8618, 0.8686], ["O", 0.1801, 0.3898, 0.6501], ["O", 0.0766, 0.5406, 0.7127], ["O", 0.8976, 0.3296, 0.8677], ["O", 0.4682, 0.4943, 0.6507], ["O", 0.3663, 0.3958, 0.8526], ["O", 0.4927, 0.0205, 0.6475], ["Sc", 0.6476, 0.5184, 0.6779], ["O", 0.3599, 0.0142, 0.7719], ["Sc", 0.7362, 0.4655, 0.9445], ["O", 0.9324, 0.4557, 0.9629], ["O", 0.662, 0.864, 0.9582], ["Sc", 0.0837, 0.061, 0.7415], ["Sc", 0.7134, 0.4157, 0.7399], ["O", 0.0295, 0.3722, 0.9205], ["Si", 0.4838, 0.4298, 0.9236], ["O", 0.6584, 0.7783, 0.865], ["Sc", 0.2187, 0.8739, 0.7057], ["Si", 0.9924, 0.2946, 0.8885], ["Si", 0.2511, 0.8816, 0.868], ["Sc", 0.5492, 0.8955, 0.6767], ["O", 0.3812, 0.6832, 0.9583], ["O", 0.845, 0.1754, 0.9568], ["O", 0.6494, 0.9063, 0.7148], ["Si", 0.0165, 0.3305, 0.6657], ["O", 0.6111, 0.0197, 0.7677], ["O", 0.4574, 0.5497, 0.7754], ["O", 0.709, 0.7005, 0.6999], ["O", 0.8072, 0.9735, 0.8205], ["O", 0.9485, 0.9669, 0.9616], ["O", 0.6287, 0.2989, 0.9654], ["Si", 0.5457, 0.1531, 0.6698], ["Sc", 0.3193, 0.9756, 0.9376], ["Si", 0.517, 0.7746, 0.8762], ["O", 0.8102, 0.487, 0.6987], ["O", 0.1303, 0.1396, 0.8343], ["Si", 0.3433, 0.5235, 0.6633], ["O", 0.9029, 0.2064, 0.6464], ["O", 0.2873, 0.1773, 0.6464], ["Si", 0.2423, 0.1772, 0.9428], ["O", 0.9935, 0.4741, 0.6591], ["O", 0.0397, 0.0015, 0.7855], ["O", 0.4923, 0.859, 0.8501], ["O", 0.8749, 0.6044, 0.8783], ["O", 0.1278, 0.8181, 0.7977], ["Sc", 0.6881, 0.1209, 0.7331], ["O", 0.482, 0.9548, 0.9569], ["Sc", 0.0236, 0.3534, 0.7388], ["O", 0.2301, 0.7525, 0.8475], ["O", 0.9919, 0.1809, 0.7586], ["O", 0.2294, 0.3454, 0.8014], ["Sc", 0.7602, 0.3921, 0.8786]]}, "structure_after_r2scan": {"lattice_angstrom": [[9.567, 5.524, 0.0], [-9.567, 5.524, 0.0], [0.0, 0.0, 45.993]], "sites_fractional": [["Ga", 0.9984, 0.5034, 0.6107], ["Ga", 0.1693, 0.8443, 0.61], ["Ga", 0.9944, 0.0001, 0.6081], ["Ga", 0.1669, 0.3385, 0.6085], ["Ga", 0.336, 0.6718, 0.6092], ["Ga", 0.3302, 0.1727, 0.6083], ["Ga", 0.4979, 0.5043, 0.6102], ["Ga", 0.6642, 0.8387, 0.6119], ["Ga", 0.4981, 0.0052, 0.6082], ["Ga", 0.6607, 0.3311, 0.6121], ["Ga", 0.8299, 0.6706, 0.6116], ["Ga", 0.8387, 0.1711, 0.6097], ["N", 0.1649, 0.6714, 0.5983], ["N", 0.3344, 0.0081, 0.5944], ["N", 0.1607, 0.1706, 0.5949], ["N", 0.3329, 0.5027, 0.5952], ["N", 0.4982, 0.8388, 0.5955], ["N", 0.5005, 0.3386, 0.5965], ["N", 0.6639, 0.6705, 0.5968], ["N", 0.8309, 0.0026, 0.5956], ["N", 0.6707, 0.1721, 0.5968], ["N", 0.8299, 0.4997, 0.5986], ["N", 0.9969, 0.8322, 0.5956], ["N", 0.0033, 0.3434, 0.5955], ["Ga", 0.1663, 0.6673, 0.5542], ["Ga", 0.3335, 0.0009, 0.5529], ["Ga", 0.1656, 0.1671, 0.553], ["Ga", 0.3337, 0.5001, 0.5532], ["Ga", 0.5006, 0.8342, 0.5536], ["Ga", 0.5004, 0.3344, 0.5538], ["Ga", 0.6664, 0.6676, 0.5543], ["Ga", 0.8325, 0.9998, 0.5536], ["Ga", 0.6676, 0.1678, 0.554], ["Ga", 0.8325, 0.4999, 0.5546], ["Ga", 0.9993, 0.8326, 0.5536], ["Ga", 0.0006, 0.3347, 0.5533], ["N", 0.0, 0.5, 0.5397], ["N", 0.1667, 0.8333, 0.5397], ["N", 0.0, 0.0, 0.5397], ["N", 0.1667, 0.3333, 0.5397], ["N", 0.3333, 0.6667, 0.5397], ["N", 0.3333, 0.1667, 0.5397], ["N", 0.5, 0.5, 0.5397], ["N", 0.6667, 0.8333, 0.5397], ["N", 0.5, 0.0, 0.5397], ["N", 0.6667, 0.3333, 0.5397], ["N", 0.8333, 0.6667, 0.5397], ["N", 0.8333, 0.1667, 0.5397], ["Ga", 0.0, 0.5, 0.4971], ["Ga", 0.1667, 0.8333, 0.4971], ["Ga", 0.0, 0.0, 0.4971], ["Ga", 0.1667, 0.3333, 0.4971], ["Ga", 0.3333, 0.6667, 0.4971], ["Ga", 0.3333, 0.1667, 0.4971], ["Ga", 0.5, 0.5, 0.4971], ["Ga", 0.6667, 0.8333, 0.4971], ["Ga", 0.5, 0.0, 0.4971], ["Ga", 0.6667, 0.3333, 0.4971], ["Ga", 0.8333, 0.6667, 0.4971], ["Ga", 0.8333, 0.1667, 0.4971], ["N", 0.1667, 0.6667, 0.4832], ["N", 0.3333, 1.0, 0.4832], ["N", 0.1667, 0.1667, 0.4832], ["N", 0.3333, 0.5, 0.4832], ["N", 0.5, 0.8333, 0.4832], ["N", 0.5, 0.3333, 0.4832], ["N", 0.6667, 0.6667, 0.4832], ["N", 0.8333, 1.0, 0.4832], ["N", 0.6667, 0.1667, 0.4832], ["N", 0.8333, 0.5, 0.4832], ["N", 0.0, 0.8333, 0.4832], ["N", 1.0, 0.3333, 0.4832], ["Ga", 0.1667, 0.6667, 0.4406], ["Ga", 0.3333, 1.0, 0.4406], ["Ga", 0.1667, 0.1667, 0.4406], ["Ga", 0.3333, 0.5, 0.4406], ["Ga", 0.5, 0.8333, 0.4406], ["Ga", 0.5, 0.3333, 0.4406], ["Ga", 0.6667, 0.6667, 0.4406], ["Ga", 0.8333, 1.0, 0.4406], ["Ga", 0.6667, 0.1667, 0.4406], ["Ga", 0.8333, 0.5, 0.4406], ["Ga", 0.0, 0.8333, 0.4406], ["Ga", 1.0, 0.3333, 0.4406], ["N", 0.0, 0.5, 0.4267], ["N", 0.1667, 0.8333, 0.4267], ["N", 0.0, 0.0, 0.4267], ["N", 0.1667, 0.3333, 0.4267], ["N", 0.3333, 0.6667, 0.4267], ["N", 0.3333, 0.1667, 0.4267], ["N", 0.5, 0.5, 0.4267], ["N", 0.6667, 0.8333, 0.4267], ["N", 0.5, 0.0, 0.4267], ["N", 0.6667, 0.3333, 0.4267], ["N", 0.8333, 0.6667, 0.4267], ["N", 0.8333, 0.1667, 0.4267], ["Ga", 0.0, 0.5, 0.3842], ["Ga", 0.1667, 0.8333, 0.3842], ["Ga", 0.0, 0.0, 0.3842], ["Ga", 0.1667, 0.3333, 0.3842], ["Ga", 0.3333, 0.6667, 0.3842], ["Ga", 0.3333, 0.1667, 0.3842], ["Ga", 0.5, 0.5, 0.3842], ["Ga", 0.6667, 0.8333, 0.3842], ["Ga", 0.5, 0.0, 0.3842], ["Ga", 0.6667, 0.3333, 0.3842], ["Ga", 0.8333, 0.6667, 0.3842], ["Ga", 0.8333, 0.1667, 0.3842], ["N", 0.1667, 0.6667, 0.3702], ["N", 0.3333, 1.0, 0.3702], ["N", 0.1667, 0.1667, 0.3702], ["N", 0.3333, 0.5, 0.3702], ["N", 0.5, 0.8333, 0.3702], ["N", 0.5, 0.3333, 0.3702], ["N", 0.6667, 0.6667, 0.3702], ["N", 0.8333, 1.0, 0.3702], ["N", 0.6667, 0.1667, 0.3702], ["N", 0.8333, 0.5, 0.3702], ["N", 0.0, 0.8333, 0.3702], ["N", 1.0, 0.3333, 0.3702], ["H", 0.3333, 1.0, 0.3481], ["H", 0.1667, 0.1667, 0.3481], ["H", 0.3333, 0.5, 0.3481], ["H", 0.5, 0.8333, 0.3481], ["H", 0.6667, 0.6667, 0.3481], ["H", 0.6667, 0.1667, 0.3481], ["H", 0.8333, 0.5, 0.3481], ["H", 0.0, 0.8333, 0.3481], ["H", 1.0, 0.3333, 0.3481], ["Ga", 0.9949, 0.493, 0.001], ["Ga", 0.1684, 0.829, 1.0], ["Ga", 0.9962, 0.9957, 0.001], ["Ga", 0.1699, 0.3206, 0.9974], ["Ga", 0.3372, 0.6628, 0.9975], ["Ga", 0.3357, 0.1615, 0.0046], ["Ga", 0.5023, 0.4939, 0.9972], ["Ga", 0.669, 0.833, 0.9995], ["Ga", 0.5025, 0.9948, 0.9995], ["Ga", 0.6614, 0.3256, 0.003], ["Ga", 0.8357, 0.6639, 0.0011], ["Ga", 0.8346, 0.1649, 0.9987], ["N", 0.1678, 0.66, 0.0123], ["N", 0.3371, 0.9923, 0.0147], ["N", 0.1641, 0.1579, 0.0152], ["N", 0.3336, 0.4936, 0.0111], ["N", 0.5007, 0.8286, 0.0139], ["N", 0.4974, 0.3328, 0.016], ["N", 0.6662, 0.6648, 0.0125], ["N", 0.8318, 0.9993, 0.014], ["N", 0.6679, 0.1586, 0.0141], ["N", 0.8312, 0.4961, 0.0157], ["N", 0.0028, 0.8317, 0.0143], ["N", 0.0052, 0.328, 0.0125], ["Ga", 0.1674, 0.6657, 0.0556], ["Ga", 0.3341, 0.9982, 0.0568], ["Ga", 0.1656, 0.166, 0.0569], ["Ga", 0.3334, 0.4988, 0.0548], ["Ga", 0.5, 0.8328, 0.056], ["Ga", 0.5, 0.3347, 0.0573], ["Ga", 0.6659, 0.6662, 0.0556], ["Ga", 0.8326, 0.0001, 0.0563], ["Ga", 0.6668, 0.1648, 0.0565], ["Ga", 0.8331, 0.5, 0.0571], ["Ga", 0.0006, 0.8334, 0.0565], ["Ga", 0.0011, 0.3321, 0.0556], ["N", 0.0, 0.5, 0.0704], ["N", 0.1667, 0.8333, 0.0704], ["N", 0.0, 0.0, 0.0704], ["N", 0.1667, 0.3333, 0.0704], ["N", 0.3333, 0.6667, 0.0704], ["N", 0.3333, 0.1667, 0.0704], ["N", 0.5, 0.5, 0.0704], ["N", 0.6667, 0.8333, 0.0704], ["N", 0.5, 0.0, 0.0704], ["N", 0.6667, 0.3333, 0.0704], ["N", 0.8333, 0.6667, 0.0704], ["N", 0.8333, 0.1667, 0.0704], ["Ga", 0.0, 0.5, 0.1129], ["Ga", 0.1667, 0.8333, 0.1129], ["Ga", 0.0, 0.0, 0.1129], ["Ga", 0.1667, 0.3333, 0.1129], ["Ga", 0.3333, 0.6667, 0.1129], ["Ga", 0.3333, 0.1667, 0.1129], ["Ga", 0.5, 0.5, 0.1129], ["Ga", 0.6667, 0.8333, 0.1129], ["Ga", 0.5, 0.0, 0.1129], ["Ga", 0.6667, 0.3333, 0.1129], ["Ga", 0.8333, 0.6667, 0.1129], ["Ga", 0.8333, 0.1667, 0.1129], ["N", 0.1667, 0.6667, 0.1269], ["N", 0.3333, 1.0, 0.1269], ["N", 0.1667, 0.1667, 0.1269], ["N", 0.3333, 0.5, 0.1269], ["N", 0.5, 0.8333, 0.1269], ["N", 0.5, 0.3333, 0.1269], ["N", 0.6667, 0.6667, 0.1269], ["N", 0.8333, 1.0, 0.1269], ["N", 0.6667, 0.1667, 0.1269], ["N", 0.8333, 0.5, 0.1269], ["N", 0.0, 0.8333, 0.1269], ["N", 1.0, 0.3333, 0.1269], ["Ga", 0.1667, 0.6667, 0.1694], ["Ga", 0.3333, 1.0, 0.1694], ["Ga", 0.1667, 0.1667, 0.1694], ["Ga", 0.3333, 0.5, 0.1694], ["Ga", 0.5, 0.8333, 0.1694], ["Ga", 0.5, 0.3333, 0.1694], ["Ga", 0.6667, 0.6667, 0.1694], ["Ga", 0.8333, 1.0, 0.1694], ["Ga", 0.6667, 0.1667, 0.1694], ["Ga", 0.8333, 0.5, 0.1694], ["Ga", 0.0, 0.8333, 0.1694], ["Ga", 1.0, 0.3333, 0.1694], ["N", 0.0, 0.5, 0.1833], ["N", 0.1667, 0.8333, 0.1833], ["N", 0.0, 0.0, 0.1833], ["N", 0.1667, 0.3333, 0.1833], ["N", 0.3333, 0.6667, 0.1833], ["N", 0.3333, 0.1667, 0.1833], ["N", 0.5, 0.5, 0.1833], ["N", 0.6667, 0.8333, 0.1833], ["N", 0.5, 0.0, 0.1833], ["N", 0.6667, 0.3333, 0.1833], ["N", 0.8333, 0.6667, 0.1833], ["N", 0.8333, 0.1667, 0.1833], ["Ga", 0.0, 0.5, 0.2259], ["Ga", 0.1667, 0.8333, 0.2259], ["Ga", 0.0, 0.0, 0.2259], ["Ga", 0.1667, 0.3333, 0.2259], ["Ga", 0.3333, 0.6667, 0.2259], ["Ga", 0.3333, 0.1667, 0.2259], ["Ga", 0.5, 0.5, 0.2259], ["Ga", 0.6667, 0.8333, 0.2259], ["Ga", 0.5, 0.0, 0.2259], ["Ga", 0.6667, 0.3333, 0.2259], ["Ga", 0.8333, 0.6667, 0.2259], ["Ga", 0.8333, 0.1667, 0.2259], ["N", 0.1667, 0.6667, 0.2398], ["N", 0.3333, 1.0, 0.2398], ["N", 0.1667, 0.1667, 0.2398], ["N", 0.3333, 0.5, 0.2398], ["N", 0.5, 0.8333, 0.2398], ["N", 0.5, 0.3333, 0.2398], ["N", 0.6667, 0.6667, 0.2398], ["N", 0.8333, 1.0, 0.2398], ["N", 0.6667, 0.1667, 0.2398], ["N", 0.8333, 0.5, 0.2398], ["N", 0.0, 0.8333, 0.2398], ["N", 1.0, 0.3333, 0.2398], ["H", 0.3333, 1.0, 0.262], ["H", 0.1667, 0.1667, 0.262], ["H", 0.3333, 0.5, 0.262], ["H", 0.5, 0.8333, 0.262], ["H", 0.6667, 0.6667, 0.262], ["H", 0.6667, 0.1667, 0.262], ["H", 0.8333, 0.5, 0.262], ["H", 0.0, 0.8333, 0.262], ["H", 1.0, 0.3333, 0.262], ["Sc", 0.2904, 0.6486, 0.7251], ["Si", 0.3095, 0.5089, 0.7888], ["O", 0.8944, 0.8186, 0.8445], ["O", 0.5813, 0.2629, 0.8605], ["O", 0.3586, 0.6617, 0.6482], ["O", 0.631, 0.4593, 0.9093], ["O", 0.416, 0.5125, 0.908], ["O", 0.6736, 0.7058, 0.8112], ["O", 0.1781, 0.2655, 0.9591], ["O", 0.2442, 0.7723, 0.7476], ["O", 0.5311, 0.4885, 0.9576], ["Si", 0.8984, 0.3292, 0.9407], ["O", 0.8341, 0.3213, 0.7454], ["Si", 0.4854, 0.005, 0.788], ["O", 0.0154, 0.2849, 0.6989], ["O", 0.8543, 0.6651, 0.9615], ["Si", 0.3598, 0.7579, 0.8299], ["O", 0.6189, 0.3071, 0.6527], ["O", 0.6652, 0.8634, 0.6502], ["O", 0.3666, 0.2741, 0.9196], ["O", 0.6961, 0.5377, 0.7701], ["O", 0.1693, 0.8352, 0.9598], ["Sc", 0.1014, 0.9445, 0.8236], ["O", 0.9016, 0.9278, 0.7189], ["O", 0.1619, 0.3741, 0.8771], ["Si", 0.4742, 0.1692, 0.8363], ["O", 0.9278, 0.1347, 0.8985], ["Sc", 0.846, 0.0038, 0.9299], ["Si", 0.207, 0.8677, 0.7685], ["O", 0.7846, 0.3352, 0.9193], ["Si", 0.9773, 0.5576, 0.691], ["Si", 0.1718, 0.0291, 0.6589], ["Si", 0.7575, 0.8324, 0.8341], ["O", 0.4008, 0.2427, 0.8179], ["O", 0.2951, 0.1974, 0.7346], ["Si", 0.9274, 0.7676, 0.8763], ["O", 0.0334, 0.7233, 0.6885], ["O", 0.3144, 0.6047, 0.816], ["Sc", 0.9951, 0.135, 0.8021], ["Si", 0.3276, 0.4764, 0.8781], ["O", 0.1234, 0.9, 0.7432], ["O", 0.5482, 0.8418, 0.91], ["O", 0.3284, 0.0242, 0.8475], ["O", 0.5522, 0.1225, 0.813], ["O", 0.382, 0.6397, 0.8706], ["O", 0.6906, 0.7664, 0.7561], ["Sc", 0.0009, 0.8394, 0.9411], ["O", 0.2163, 0.5033, 0.7609], ["O", 0.4014, 0.8471, 0.8005], ["O", 0.5442, 0.3967, 0.7117], ["O", 0.3241, 0.9043, 0.8998], ["Si", 0.6344, 0.6369, 0.779], ["O", 0.1631, 0.0332, 0.9259], ["Sc", 0.9174, 0.827, 0.6813], ["O", 0.6507, 0.1234, 0.6898], ["Si", 0.7345, 0.8263, 0.7239], ["Si", 0.2888, 0.2854, 0.8291], ["O", 0.4203, 0.1311, 0.6923], ["O", 0.8924, 0.8316, 0.905], ["O", 0.3618, 0.8153, 0.6973], ["Si", 0.4413, 0.2333, 0.7215], ["O", 0.1349, 0.9973, 0.6927], ["O", 0.5611, 0.2173, 0.74], ["O", 0.0108, 0.9866, 0.6478], ["Si", 0.511, 0.8296, 0.9453], ["O", 0.3302, 0.1392, 0.9656], ["O", 0.3418, 0.5346, 0.6979], ["O", 0.1946, 0.9012, 0.6478], ["O", 0.8094, 0.6593, 0.651], ["O", 0.0984, 0.8624, 0.8704], ["O", 0.1802, 0.3883, 0.6507], ["O", 0.0798, 0.5422, 0.7139], ["O", 0.906, 0.3341, 0.8683], ["O", 0.4692, 0.4958, 0.6512], ["O", 0.376, 0.4052, 0.8533], ["O", 0.495, 0.0235, 0.648], ["Sc", 0.6505, 0.5202, 0.6787], ["O", 0.3559, 0.0141, 0.7729], ["Sc", 0.7415, 0.4674, 0.9444], ["O", 0.9328, 0.4541, 0.9634], ["O", 0.6641, 0.8664, 0.9588], ["Sc", 0.0884, 0.0638, 0.7425], ["Sc", 0.7184, 0.4192, 0.7412], ["O", 0.0348, 0.3767, 0.9213], ["Si", 0.4891, 0.4356, 0.924], ["O", 0.6693, 0.7925, 0.865], ["Sc", 0.2214, 0.8744, 0.7072], ["Si", 0.0019, 0.3007, 0.8892], ["Si", 0.2559, 0.8843, 0.8686], ["Sc", 0.5521, 0.8993, 0.6774], ["O", 0.3846, 0.6879, 0.9582], ["O", 0.8477, 0.1757, 0.9569], ["O", 0.6542, 0.9094, 0.7149], ["Si", 0.0167, 0.33, 0.6665], ["O", 0.6051, 0.0155, 0.7672], ["O", 0.464, 0.5546, 0.7771], ["O", 0.713, 0.7032, 0.7003], ["O", 0.8214, 0.9859, 0.821], ["O", 0.9507, 0.9679, 0.9615], ["O", 0.6313, 0.3004, 0.9653], ["Si", 0.5498, 0.1569, 0.6703], ["Sc", 0.327, 0.9858, 0.9376], ["Si", 0.5273, 0.7868, 0.8761], ["O", 0.8135, 0.4892, 0.6997], ["O", 0.1403, 0.147, 0.8363], ["Si", 0.3428, 0.523, 0.6638], ["O", 0.9033, 0.2067, 0.6468], ["O", 0.2912, 0.1766, 0.6468], ["Si", 0.2436, 0.1829, 0.9426], ["O", 0.9948, 0.4736, 0.6603], ["O", 0.0562, 0.0131, 0.7867], ["O", 0.4974, 0.8683, 0.8503], ["O", 0.8763, 0.606, 0.8781], ["O", 0.1259, 0.8155, 0.7987], ["Sc", 0.6902, 0.1232, 0.7337], ["O", 0.4853, 0.9588, 0.9573], ["Sc", 0.0274, 0.3562, 0.7397], ["O", 0.2336, 0.7529, 0.849], ["O", 0.001, 0.186, 0.7593], ["O", 0.2357, 0.3496, 0.8025], ["Sc", 0.765, 0.3927, 0.8783]]}, "definitions": "The barrier for holes is the channel's valence edge less the insulator's, and that for electrons is the insulator's conduction edge less the channel's. By our own rule, the glass's valence edge passes over one filled level for every 20 anions, which in oxides usually puts it 0.2 to 0.7 eV under the highest, and with nitrogen can put it further. Its conduction edge passes over up to as many empty levels that are spread over fewer than ten atoms.", "run_times": ["r²SCAN and HSE06 on the channel's crystal (4 atoms): 11 s on 16 vCPUs (Intel Xeon).", "melt, quench and vibrations of the glass with PET-MAD, 6 runs (112 atoms): 978 to 3,005 s each on 4 vCPUs (AMD EPYC, Intel Xeon).", "r²SCAN relaxation of the glass in the DFT code, 6 runs (112 atoms): 117 to 459 s each on 16 vCPUs (AMD EPYC).", "levels of the glass in the DFT code, once with HSE06 and twice with dielectric-dependent PBE0, 6 runs (112 atoms): 226 to 379 s each on 16 vCPUs (AMD EPYC, Intel Xeon).", "melt and quench of the insulator on the channel with PET-MAD, 10 runs (289 atoms): 1,068 to 1,931 s each on 16 vCPUs (AMD EPYC, Intel Xeon).", "r²SCAN relaxation of the stack in the DFT code, 10 runs (379 atoms): 428 to 923 s each on 16 vCPUs (AMD EPYC, Intel Xeon)."]}